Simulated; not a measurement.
{"formula": "Mg14AgAl", "space_group": "P4/mmm", "property": "electric field gradients and quadrupole couplings", "method": {"name": "r²SCAN", "program": "dft", "known_error": "In our tests on 74 crystals, 83 quadrupole couplings of various elements lay typically 10% from the measured ones, and within 25% four times in five, though small ones can be far off."}, "notes": ["The gradients are for atoms at rest. Vzz is the tensor's principal value of largest size. A coupling is the size of eQVzz/h, for the isotope's tabulated quadrupole moment Q (Stone, IAEA, INDC(NDS)-0833, 2021). A site's number counts its element's sites in the structure's order."], "caution": "Some of these results are doubtful; see the notes after them.", "structure": {"cell": {"a": 6.331, "c": 8.563}, "sites": [["Mg", "1a", 0, 0, 0], ["Mg", "1c", 0.5, 0.5, 0], ["Mg", "2e", 0, 0.5, 0.5], ["Mg", "2f", 0, 0.5, 0], ["Mg", "8r", 0.2486, 0.2486, 0.2639], ["Ag", "1b", 0, 0, 0.5], ["Al", "1d", 0.5, 0.5, 0.5]], "relaxed_in": "r²SCAN", "starting_structure": "a calculated one from the Alexandria database"}, "values": {"sites": {"Mg1": {"Vzz_1e21_V_per_m2": null}, "Mg2": {"Vzz_1e21_V_per_m2": null}, "Mg3": {"Vzz_1e21_V_per_m2": null}, "Mg4": {"Vzz_1e21_V_per_m2": null}, "Mg5": {"Vzz_1e21_V_per_m2": 0.16, "asymmetry": 0.53, "isotope": "25Mg", "quadrupole_coupling_size_MHz": 0.793, "highest_NQR_line_MHz": 0.227}, "Ag": {"Vzz_1e21_V_per_m2": 1.97, "asymmetry": 0.0}, "Al": {"Vzz_1e21_V_per_m2": 0.5, "asymmetry": 0.0, "Vzz_axis": "along c", "isotope": "27Al", "quadrupole_coupling_size_MHz": 1.77, "highest_NQR_line_MHz": 0.53}}}, "ground_state": {"method": "r²SCAN", "program": "dft", "energy_above_hull_meV_per_atom": 36, "magnetic_order": "none"}, "notes_on_the_results": {"notes": ["In 10²¹ V/m², Vzz comes out as +0.16 (asymmetry 0.00) at Mg1, +0.08 (asymmetry 0.00) at Mg2, −0.17 (asymmetry 0.46) at Mg3 and −0.05 (asymmetry 0.66) at Mg4. That isn't given as a value, since it changes much with the k-points.", "At Al, a coarser mesh of k-points changes the gradient by 11%.", "By Löwdin's projections, Al's p orbital along the axis of Vzz holds 1.21 electrons, and the two across it 1.24 each on average. These counts move charge from anions to cations, so they compare only between sites with like neighbours, and to about 0.03 electron. In our tests an imbalance of under 0.2 electron followed the gradient poorly.", "At Mg5 and Ag, a coarser mesh of k-points may change the gradient by up to a quarter, or by 0.04 × 10²¹ V/m² where it is small."]}, "run_times": {"this_property": ["r²SCAN single point with electric field gradients (16 atoms, 588 k-points): 12 s on 16 vCPUs (AMD EPYC).", "r²SCAN single point with electric field gradients (16 atoms, 256 k-points): 21 s on 4 vCPUs (AMD EPYC).", "r²SCAN single point (16 atoms, 640 k-points): 10 s on 16 vCPUs (AMD EPYC).", "Together these used 7.3 vCPU-minutes."]}}